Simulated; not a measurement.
{"formula": "Mg3Te2Se", "space_group": "Cc", "property": "point defect", "of": {"defect": "interstitial Se"}, "method": {"name": "DD-RSH-CAM supercell at one k-point, with the atoms held where r²SCAN+rVV10 left them after a search in PBEsol, and corrected for its size", "program": "VASP 6.6.1, with our DFT code for the band gap and the permittivities, and pydefect 0.10.1 for the correction"}, "notes": ["Charges from +2 to −2 were calculated, in a supercell of 48 atoms whose images lie 11.7 Å apart. There, at one mean-value k-point, away from Γ, VASP relaxed 16 defect structures with PBEsol, and then, with r²SCAN+rVV10, the best at each charge that the defect held. A relaxation stops, often at its first step in the second functional, once it is predicted to gain under 4 meV more in the first or 8 meV in the second, and that gain is counted. One that runs out of steps may have up to 50 meV left. The size correction (after Kumagai and Oba) uses a static permittivity of 7.1.", "Each charge's spin was chosen at a k-point that splits degenerate levels, and in PBEsol unless another came close there, so a higher one may be the true one. Only its likeliest places were calculated, so a lower one may have been missed. Only the nearest neighbours are listed, so longer bonds may be left out.", "The remaining notes are on the crystal's structure and ground state.", "The gap in r²SCAN+rVV10 is typically 20 to 30% too narrow, by our tests.", "With spin–orbit coupling a gap in r²SCAN+rVV10 is usually too narrow, so it needn't be nearer the real one than the gap without."], "values": {"host_band_gap_eV": 3.92, "stable_charges": [2, 1, 0, -2], "transition_levels": [{"charges": "+2/+1", "above_valence_band_eV": 0.49, "below_conduction_band_eV": 3.43}, {"charges": "+1/0", "above_valence_band_eV": 0.85, "below_conduction_band_eV": 3.07}, {"charges": "0/-2", "above_valence_band_eV": 2.72, "below_conduction_band_eV": 1.2}]}, "structure": {"cell": {"a": 7.672, "b": 13.301, "c": 7.658, "beta": 109.33}, "sites": [["Mg", "4a", 0, 0.0735, 0], ["Mg", "4a", 0.0055, 0.239, 0.5225], ["Mg", "4a", 0.0302, 0.416, 0.023], ["Te", "4a", 0.3851, 0.0843, 0.1393], ["Te", "4a", 0.3874, 0.254, 0.6392], ["Se", "4a", 0.3868, 0.4202, 0.1406]], "relaxed_in": "r²SCAN+rVV10", "starting_structure": "a calculated one from the Alexandria database"}, "ground_state": {"method": "r²SCAN+rVV10", "program": "our DFT code", "energy_above_hull_meV_per_atom": 18, "magnetic_order": "none"}, "notes_on_the_results": {"notes": ["VASP then ran DD-RSH-CAM on five of the defect's structures and on the perfect cell, with the atoms held. Those are the states that were stable in r²SCAN or might become so, and the hybrid hasn't tested any other charge. The valence-band top is the perfect cell's highest level, moved by r²SCAN's step from its k-point to the true top, and the gap of 3.9 eV is DD-RSH-CAM's by our DFT code. These values leave out spin–orbit coupling, which narrows the ground state's gap by 0.19 eV. DD-RSH-CAM's share of exact exchange falls from 100% at short range to 21% at long range, which is the inverse of the crystal's electronic permittivity, and is half way between at 0.4 Å.", "As the Fermi level rises through the gap, the defect's charge goes from +2 to +1, then 0, then −2. (+2/+1) lies 0.49 eV above the valence-band top and 3.43 eV below the conduction-band bottom. (+1/0) lies 0.85 eV above the valence-band top and 3.07 eV below the conduction-band bottom. (0/−2) lies 2.72 eV above the valence-band top and 1.20 eV below the conduction-band bottom. It takes more than one electron at once (negative U), and there the charge −1 lies 0.18 eV higher.", "Counting from the valence-band top, the study from r²SCAN+rVV10's energies, in HSE06's gap of 3.2 eV, has (+2/+1) at 0.04 eV; (+1/0) at 0.55 eV; (0/−2) at 2.36 eV. That puts (+2/+1) 3.16 eV, (+1/0) 2.65 eV and (0/−2) 0.84 eV below HSE06's conduction-band bottom.", "At a charge of −2, it has 4 Mg at 2.49 Å. At a charge of 0, it has 3 Mg at 2.54 to 2.71 Å and 1 Te at 2.62 Å, and one Te atom has moved 1.5 Å away from it. At a charge of +1, with one unpaired electron and 62% of the atoms' spin on one Te, it has 1 Te at 2.59 Å and 3 Mg at 2.61 to 2.67 Å, and one Te atom has moved 1.7 Å away from it. At a charge of +2, it has 1 Mg at 2.54 Å and 2 Te at 2.63 Å, and one Mg atom has moved 1.0 Å away from it."], "on_the_method": {"known_error": "This sort of defect wasn't checked systematically, but donors' levels deeper than 0.1 eV were 0.4 eV from measured ones on average, and anion vacancies' 0.2 eV."}}, "run_times": {"this_property": ["Our DFT code, r²SCAN DFPT permittivity and Born charges with their ground state (12 atoms, 36 k-points, further k-points of its own for the field's response): 5.5 min on 4 vCPUs (Intel Xeon Platinum 8488C).", "Our DFT code, RPA@r²SCAN dielectric matrix at one q-point with its ground state (12 atoms, 1 k-point, 1,538 empty bands, 150 eV screening cutoff): 24 s on 16 vCPUs (AMD EPYC).", "Our DFT code, DD-RSH-CAM single point (12 atoms, 3×3×3 k-mesh): 84 s on 16 vCPUs (AMD EPYC).", "Our DFT code, DD-RSH-CAM's screened stand-in single point with band energies (12 atoms, 3×3×3 k-mesh, bands at 3 k-points): 2.4 min on 16 vCPUs (AMD EPYC).", "Our DFT code, r²SCAN single point, 2 runs (12 atoms): 9 s (3×3×3 k-mesh) and 24 s (5×5×5 k-mesh) on 4 vCPUs (AMD EPYC).", "Our DFT code, r²SCAN single point with band energies (12 atoms, 3×3×3 k-mesh, bands at 72 k-points): 13 s on 16 vCPUs (AMD EPYC).", "Our DFT code, r²SCAN single point with band energies (12 atoms, 3×3×3 k-mesh, bands at 13 k-points): 17 s on 4 vCPUs (AMD EPYC).", "Our DFT code, HSE06 single point with band energies (12 atoms, 20 k-points, bands at 2 k-points): 1.7 min on 16 vCPUs (AMD EPYC).", "Our DFT code, r²SCAN single point with band energies (12 atoms, 4×4×4 k-mesh, bands at 4 k-points): 24 s on 4 vCPUs (AMD EPYC).", "Our DFT code, r²SCAN DFPT Γ-point phonons, permittivity and Born charges with their ground state (12 atoms, 3×3×3 k-mesh, further k-points of its own for the field's response): 80 s on 16 vCPUs (AMD EPYC).", "pydefect, finite-size charge corrections, 19 runs: 2 to 3 s each on 4 vCPUs (AMD EPYC), summing to 48 s.", "Its runs, timed or not, include those on the perfect crystal, and the semilocal search for the defect's structures."]}}